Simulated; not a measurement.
{"formula": "Sr2Pt3In4", "space_group": "P-62m", "property": "Bader charges", "method": {"name": "r²SCAN, with Bader's analysis of the density", "program": "our DFT code", "known_error": "In our tests on over 100 crystals, our DFT code's and VASP's mean charges of an element differed by 0.01 e in the median, and by about 0.3 e at most, in perchlorates, where our DFT code's match a calculation with all the electrons."}, "notes": ["Sites are numbered by element in the order of the structure's list, and are given only where an element's atoms differ by 0.05 e or more.", "A Bader charge is not an oxidation state: in a salt it's usually smaller, and in an alloy it also counts how the atoms share the space.", "Our own script averages the atoms' charges, and gives any maximum of the density on a bond between two like atoms of a non-metal or metalloid to those atoms.", "Electrons between the atoms, as in an electride, count as an atom's unless the density has a maximum there.", "The values leave out spin–orbit coupling."], "values": {"mean_charges_e": {"Sr": 1.42, "Pt": -1.47, "In": 0.39}, "charges_of_unlike_sites_e": {"Sr1": 1.46, "Sr2": 1.36, "Sr3": 1.45, "In1": 0.16, "In2": 0.5, "In3": 0.43, "In4": 0.34}, "mean_basin_volumes_Å3": {"Sr": 19.0, "Pt": 29.6, "In": 21.6}}, "structure": {"cell": {"a": 14.725, "c": 4.544}, "sites": [["Sr", "2c", "1/3", "2/3", 0], ["Sr", "3f", 0.4482, 0, 0], ["Sr", "3g", 0.8131, 0, 0.5], ["Pt", "3f", 0.1815, 0, 0], ["Pt", "3f", 0.6476, 0, 0], ["Pt", "6k", 0.1698, 0.4823, 0.5], ["In", "1a", 0, 0, 0], ["In", "3g", 0.2772, 0, 0.5], ["In", "6j", 0.1839, 0.3793, 0], ["In", "6k", 0.1245, 0.645, 0.5]], "relaxed_in": "r²SCAN", "starting_structure": "a calculated one from the Materials Project"}, "ground_state": {"method": "r²SCAN", "program": "our DFT code", "energy_above_hull_meV_per_atom": 0, "magnetic_order": "none"}, "run_times": {"this_property": ["Our DFT code, r²SCAN single point with Bader charges (36 atoms, 176 k-points): 1.8 min on 16 vCPUs (AMD EPYC)."]}}